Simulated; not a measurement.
{"series": "Core levels of the products of the adsorption of Hacac on hydroxylated HfO₂", "what_changes": "its form and face", "about": "These values are gathered from the members' own records, and the series may have further members that aren't given here. A pair of members is compared in the methods that have both. The methods disagree on it if two put it in opposite orders, each by more than any stated margin, and it's otherwise too close to tell if one is within that margin. Signs are counted likewise. A percentage is null where the mean size is within the margin. Agreement between methods doesn't show that they're right.", "quantities": [{"quantity": "O 1s binding energy from the clean face's vacuum level, in eV", "methods_and_checks": ["Plane-wave PAW DFT in VASP 6.6.1, as the difference of total energies with and without a core hole, corrected on a surface for the hole's periodic images. Each functional takes the same structure, which r²SCAN+rVV10 in our DFT code relaxed, mostly from a learned potential's proposal. Each element's binding energies are tied to one measured line, so the functionals' agreement on their size shows little, and it's their changes between members that test them. The runs have a frozen core, and on our test molecules r²SCAN's 2p shifts of Al, Si, P and S were on average 6 to 7% larger than all-electron PySCF's, by up to 0.6 eV, and some metals' were off by as large a share or more. A small shift whose initial- and final-state parts nearly cancel can be off by a larger one. A member with unlike atoms of an element gives the sort that its note names. Unless the quantity names an element, that atom can be of another element from one member to the next, as the one that binds comes first. Outside metals each face has its own zero, its vacuum level, so a change of binding energy between faces includes that of their potentials, and spectra wouldn't show it as it stands. Members can differ in their site and coverage, and their own records have the known errors."], "members": [{"member": "hydroxylated monoclinic HfO₂(-111), with 2.3 terminal OH and 2.3 bridging OH per nm²", "note": "1s of O in C5H7O2, bonded to C, and to Hf of the surface; its sort is unchecked against measurements", "r²SCAN": 536.76, "HSE06": 536.7, "PBEsol": 536.81}, {"member": "hydroxylated monoclinic HfO₂(001), with 7.6 bridging OH per nm²", "note": "1s of O in C5H7O2, bonded to C, and to Hf of the surface; its sort is unchecked against measurements", "r²SCAN": 536.41, "HSE06": 536.36, "PBEsol": 536.47}], "agreement": {"margin": 0.1, "all methods": {"on_each_member's_sign": {"agree": 2, "disagree": 0}, "on_each_pair's_order": {"agree": 1, "disagree": 0}}, "HSE06 against r²SCAN": {"on_each_member's_sign": {"agree": 2, "disagree": 0}, "on_each_pair's_order": {"agree": 1, "disagree": 0}, "mean_difference": -0.055, "mean_absolute_difference_as_percent_of_the_mean_size": 0.0, "mean_absolute_difference_in_changes_between_members_as_percent_of_their_mean_size": 2.9}, "PBEsol against r²SCAN": {"on_each_member's_sign": {"agree": 2, "disagree": 0}, "on_each_pair's_order": {"agree": 1, "disagree": 0}, "mean_difference": 0.055, "mean_absolute_difference_as_percent_of_the_mean_size": 0.0, "mean_absolute_difference_in_changes_between_members_as_percent_of_their_mean_size": 2.9}}}, {"quantity": "shift from free Hacac's O bonded to C, in eV", "methods_and_checks": ["Plane-wave PAW DFT in VASP 6.6.1, as the difference of total energies with and without a core hole, corrected on a surface for the hole's periodic images. Each functional takes the same structure, which r²SCAN+rVV10 in our DFT code relaxed, mostly from a learned potential's proposal. Each element's binding energies are tied to one measured line, so the functionals' agreement on their size shows little, and it's their changes between members that test them. The runs have a frozen core, and on our test molecules r²SCAN's 2p shifts of Al, Si, P and S were on average 6 to 7% larger than all-electron PySCF's, by up to 0.6 eV, and some metals' were off by as large a share or more. A small shift whose initial- and final-state parts nearly cancel can be off by a larger one. A member with unlike atoms of an element gives the sort that its note names. Unless the quantity names an element, that atom can be of another element from one member to the next, as the one that binds comes first. Outside metals each face has its own zero, its vacuum level, so a change of binding energy between faces includes that of their potentials, and spectra wouldn't show it as it stands. Members can differ in their site and coverage, and their own records have the known errors."], "members": [{"member": "hydroxylated monoclinic HfO₂(-111), with 2.3 terminal OH and 2.3 bridging OH per nm²", "note": "1s of O in C5H7O2, bonded to C, and to Hf of the surface; counted from free Hacac's O bonded to C; its sort is unchecked against measurements", "r²SCAN": -0.46, "HSE06": -0.49, "PBEsol": -0.52}, {"member": "hydroxylated monoclinic HfO₂(001), with 7.6 bridging OH per nm²", "note": "1s of O in C5H7O2, bonded to C, and to Hf of the surface; counted from free Hacac's O bonded to C; its sort is unchecked against measurements", "r²SCAN": -0.8, "HSE06": -0.83, "PBEsol": -0.86}], "agreement": {"margin": 0.1, "all methods": {"on_each_member's_sign": {"agree": 2, "disagree": 0}, "on_each_pair's_order": {"agree": 1, "disagree": 0}}, "HSE06 against r²SCAN": {"on_each_member's_sign": {"agree": 2, "disagree": 0}, "on_each_pair's_order": {"agree": 1, "disagree": 0}, "mean_difference": -0.03, "mean_absolute_difference_as_percent_of_the_mean_size": 4.8, "mean_absolute_difference_in_changes_between_members_as_percent_of_their_mean_size": 0.0}, "PBEsol against r²SCAN": {"on_each_member's_sign": {"agree": 2, "disagree": 0}, "on_each_pair's_order": {"agree": 1, "disagree": 0}, "mean_difference": -0.06, "mean_absolute_difference_as_percent_of_the_mean_size": 9.5, "mean_absolute_difference_in_changes_between_members_as_percent_of_their_mean_size": 0.0}}}, {"quantity": "C 1s binding energy from the clean face's vacuum level, in eV", "methods_and_checks": ["Plane-wave PAW DFT in VASP 6.6.1, as the difference of total energies with and without a core hole, corrected on a surface for the hole's periodic images. Each functional takes the same structure, which r²SCAN+rVV10 in our DFT code relaxed, mostly from a learned potential's proposal. Each element's binding energies are tied to one measured line, so the functionals' agreement on their size shows little, and it's their changes between members that test them. The runs have a frozen core, and on our test molecules r²SCAN's 2p shifts of Al, Si, P and S were on average 6 to 7% larger than all-electron PySCF's, by up to 0.6 eV, and some metals' were off by as large a share or more. A small shift whose initial- and final-state parts nearly cancel can be off by a larger one. A member with unlike atoms of an element gives the sort that its note names. Unless the quantity names an element, that atom can be of another element from one member to the next, as the one that binds comes first. Outside metals each face has its own zero, its vacuum level, so a change of binding energy between faces includes that of their potentials, and spectra wouldn't show it as it stands. Members can differ in their site and coverage, and their own records have the known errors."], "members": [{"member": "hydroxylated monoclinic HfO₂(-111), with 2.3 terminal OH and 2.3 bridging OH per nm²", "note": "1s of C in C5H7O2, bonded to O and 2 C; its own record has a doubt; its sort is unchecked against measurements. Its energy was slow to settle, probably as electrons drifted into a level that the hole pulls down, so every functional's value may include some or all of that transfer.", "HSE06": 292.46, "PBEsol": 292.17}, {"member": "hydroxylated monoclinic HfO₂(001), with 7.6 bridging OH per nm²", "note": "1s of C in C5H7O2, bonded to O and 2 C; its sort is unchecked against measurements", "r²SCAN": 291.86, "HSE06": 292.09, "PBEsol": 291.79}]}, {"quantity": "shift from free Hacac's C bonded to O and 2 C, in eV", "methods_and_checks": ["Plane-wave PAW DFT in VASP 6.6.1, as the difference of total energies with and without a core hole, corrected on a surface for the hole's periodic images. Each functional takes the same structure, which r²SCAN+rVV10 in our DFT code relaxed, mostly from a learned potential's proposal. Each element's binding energies are tied to one measured line, so the functionals' agreement on their size shows little, and it's their changes between members that test them. The runs have a frozen core, and on our test molecules r²SCAN's 2p shifts of Al, Si, P and S were on average 6 to 7% larger than all-electron PySCF's, by up to 0.6 eV, and some metals' were off by as large a share or more. A small shift whose initial- and final-state parts nearly cancel can be off by a larger one. A member with unlike atoms of an element gives the sort that its note names. Unless the quantity names an element, that atom can be of another element from one member to the next, as the one that binds comes first. Outside metals each face has its own zero, its vacuum level, so a change of binding energy between faces includes that of their potentials, and spectra wouldn't show it as it stands. Members can differ in their site and coverage, and their own records have the known errors."], "members": [{"member": "hydroxylated monoclinic HfO₂(-111), with 2.3 terminal OH and 2.3 bridging OH per nm²", "note": "1s of C in C5H7O2, bonded to O and 2 C; counted from free Hacac's C bonded to O and 2 C (the mean of 2 such atoms, at 292.87 eV in r²SCAN); its own record has a doubt; its sort is unchecked against measurements. Its energy was slow to settle, probably as electrons drifted into a level that the hole pulls down, so every functional's value may include some or all of that transfer.", "HSE06": -0.59, "PBEsol": -0.68}, {"member": "hydroxylated monoclinic HfO₂(001), with 7.6 bridging OH per nm²", "note": "1s of C in C5H7O2, bonded to O and 2 C; counted from free Hacac's C bonded to O and 2 C (the mean of 2 such atoms, at 292.87 eV in r²SCAN); its sort is unchecked against measurements", "r²SCAN": -1.0, "HSE06": -0.96, "PBEsol": -1.06}]}, {"quantity": "shift from free Hacac's C bonded to H and 2 C, in eV", "methods_and_checks": ["Plane-wave PAW DFT in VASP 6.6.1, as the difference of total energies with and without a core hole, corrected on a surface for the hole's periodic images. Each functional takes the same structure, which r²SCAN+rVV10 in our DFT code relaxed, mostly from a learned potential's proposal. Each element's binding energies are tied to one measured line, so the functionals' agreement on their size shows little, and it's their changes between members that test them. The runs have a frozen core, and on our test molecules r²SCAN's 2p shifts of Al, Si, P and S were on average 6 to 7% larger than all-electron PySCF's, by up to 0.6 eV, and some metals' were off by as large a share or more. A small shift whose initial- and final-state parts nearly cancel can be off by a larger one. A member with unlike atoms of an element gives the sort that its note names. Unless the quantity names an element, that atom can be of another element from one member to the next, as the one that binds comes first. Outside metals each face has its own zero, its vacuum level, so a change of binding energy between faces includes that of their potentials, and spectra wouldn't show it as it stands. Members can differ in their site and coverage, and their own records have the known errors."], "members": [{"member": "hydroxylated monoclinic HfO₂(-111), with 2.3 terminal OH and 2.3 bridging OH per nm²", "note": "1s of C in C5H7O2, bonded to H and 2 C; counted from free Hacac's C bonded to H and 2 C; its sort is unchecked against measurements", "PBEsol": -0.66}, {"member": "hydroxylated monoclinic HfO₂(001), with 7.6 bridging OH per nm²", "note": "1s of C in C5H7O2, bonded to H and 2 C; counted from free Hacac's C bonded to H and 2 C; its sort is unchecked against measurements", "r²SCAN": -1.08, "HSE06": -1.07, "PBEsol": -1.11}]}, {"quantity": "shift from free Hacac's C bonded to 3 H and C, in eV", "methods_and_checks": ["Plane-wave PAW DFT in VASP 6.6.1, as the difference of total energies with and without a core hole, corrected on a surface for the hole's periodic images. Each functional takes the same structure, which r²SCAN+rVV10 in our DFT code relaxed, mostly from a learned potential's proposal. Each element's binding energies are tied to one measured line, so the functionals' agreement on their size shows little, and it's their changes between members that test them. The runs have a frozen core, and on our test molecules r²SCAN's 2p shifts of Al, Si, P and S were on average 6 to 7% larger than all-electron PySCF's, by up to 0.6 eV, and some metals' were off by as large a share or more. A small shift whose initial- and final-state parts nearly cancel can be off by a larger one. A member with unlike atoms of an element gives the sort that its note names. Unless the quantity names an element, that atom can be of another element from one member to the next, as the one that binds comes first. Outside metals each face has its own zero, its vacuum level, so a change of binding energy between faces includes that of their potentials, and spectra wouldn't show it as it stands. Members can differ in their site and coverage, and their own records have the known errors."], "members": [{"member": "hydroxylated monoclinic HfO₂(-111), with 2.3 terminal OH and 2.3 bridging OH per nm²", "note": "1s of C in C5H7O2, bonded to 3 H and C; counted from free Hacac's C bonded to 3 H and C (the mean of 2 such atoms, at 291.05 eV in r²SCAN, which lie from 290.88 to 291.21); its sort is unchecked against measurements", "r²SCAN": -0.68, "HSE06": -0.67, "PBEsol": -0.72}, {"member": "hydroxylated monoclinic HfO₂(001), with 7.6 bridging OH per nm²", "note": "1s of C in C5H7O2, bonded to 3 H and C; counted from free Hacac's C bonded to 3 H and C (the mean of 2 such atoms, at 291.05 eV in r²SCAN, which lie from 290.88 to 291.21); its sort is unchecked against measurements", "r²SCAN": -1.18, "HSE06": -1.16, "PBEsol": -1.22}], "agreement": {"margin": 0.1, "all methods": {"on_each_member's_sign": {"agree": 2, "disagree": 0}, "on_each_pair's_order": {"agree": 1, "disagree": 0}}, "HSE06 against r²SCAN": {"on_each_member's_sign": {"agree": 2, "disagree": 0}, "on_each_pair's_order": {"agree": 1, "disagree": 0}, "mean_difference": 0.015, "mean_absolute_difference_as_percent_of_the_mean_size": 1.6, "mean_absolute_difference_in_changes_between_members_as_percent_of_their_mean_size": 2.0}, "PBEsol against r²SCAN": {"on_each_member's_sign": {"agree": 2, "disagree": 0}, "on_each_pair's_order": {"agree": 1, "disagree": 0}, "mean_difference": -0.04, "mean_absolute_difference_as_percent_of_the_mean_size": 4.3, "mean_absolute_difference_in_changes_between_members_as_percent_of_their_mean_size": 0.0}}}, {"quantity": "shift from the substrate's own line, of a surface atom that the species has changed, in eV", "methods_and_checks": ["Plane-wave PAW DFT in VASP 6.6.1, as the difference of total energies with and without a core hole, corrected on a surface for the hole's periodic images. Each functional takes the same structure, which r²SCAN+rVV10 in our DFT code relaxed, mostly from a learned potential's proposal. Each element's binding energies are tied to one measured line, so the functionals' agreement on their size shows little, and it's their changes between members that test them. The runs have a frozen core, and on our test molecules r²SCAN's 2p shifts of Al, Si, P and S were on average 6 to 7% larger than all-electron PySCF's, by up to 0.6 eV, and some metals' were off by as large a share or more. A small shift whose initial- and final-state parts nearly cancel can be off by a larger one. A member with unlike atoms of an element gives the sort that its note names. Unless the quantity names an element, that atom can be of another element from one member to the next, as the one that binds comes first. Outside metals each face has its own zero, its vacuum level, so a change of binding energy between faces includes that of their potentials, and spectra wouldn't show it as it stands. Members can differ in their site and coverage, and their own records have the known errors."], "members": [{"member": "hydroxylated monoclinic HfO₂(-111), with 2.3 terminal OH and 2.3 bridging OH per nm²", "note": "4f7/2 of surface Hf bonded to 6 O, and to O of the species; its sort is unchecked against measurements", "r²SCAN": 0.12, "HSE06": 0.13, "PBEsol": 0.12}, {"member": "hydroxylated monoclinic HfO₂(001), with 7.6 bridging OH per nm²", "note": "4f7/2 of surface Hf bonded to 6 O, and to O of the species; its sort is unchecked against measurements", "r²SCAN": 0.32, "HSE06": 0.37, "PBEsol": 0.28}], "agreement": {"margin": 0.1, "all methods": {"on_each_member's_sign": {"agree": 2, "disagree": 0}, "on_each_pair's_order": {"agree": 1, "disagree": 0}}, "HSE06 against r²SCAN": {"on_each_member's_sign": {"agree": 2, "disagree": 0}, "on_each_pair's_order": {"agree": 1, "disagree": 0}, "mean_difference": 0.03, "mean_absolute_difference_as_percent_of_the_mean_size": 13.6, "mean_absolute_difference_in_changes_between_members_as_percent_of_their_mean_size": 20.0}, "PBEsol against r²SCAN": {"on_each_member's_sign": {"agree": 2, "disagree": 0}, "on_each_pair's_order": {"agree": 1, "disagree": 0}, "mean_difference": -0.02, "mean_absolute_difference_as_percent_of_the_mean_size": 9.1, "mean_absolute_difference_in_changes_between_members_as_percent_of_their_mean_size": 20.0}}}]}